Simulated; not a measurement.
{"formula": "MgRh2Pt", "space_group": "Imma", "property": "optical response and colour of a metal", "method": {"name": "r²SCAN", "program": "dft", "known_error": "In our tests on 21 metals, its reflectance near 633 nm missed the measured one by 4 percentage points in the median, but by 19 to 28 in copper, TiN and AuAl₂, and in an earlier test by 38 in VN."}, "notes": ["The spectrum is that of independent particles, without local fields or spin–orbit coupling. The free electrons' damping isn't calculated, but taken as 0.1 eV. The transitions between bands are smeared by 0.1 eV, and their lifetimes, which would smooth peaks and dips, are left out.", "A reflectance is a flat surface's at normal incidence, and the colour is that of its mirror reflection in daylight. They and ε are means over polarisations. The film is free-standing and has that mean ε, and the sunlight is AM1.5G. The sphere is far smaller than the wavelength, and a value for a range is a mean over photon energy.", "The lowest plasmon is taken as the first energy at which ε₁ rises through zero with an ε₂ under 2, or under 5 if that zero is sharp. The strongest peak of energy loss can lie far higher. Over 8 eV ε₁ often grazes zero, so the plasmon can be many eV wide, and another zero could have counted. Its energy hasn't been tested against measurement."], "structure": {"cell": {"a": 5.546, "b": 7.589, "c": 5.497}, "sites": [["Mg", "4c", 0.25, 0.25, 0.25], ["Rh", "4a", 0, 0, 0], ["Rh", "4d", 0.25, 0.25, 0.75], ["Pt", "4b", 0, 0, 0.5]], "relaxed_in": "r²SCAN", "starting_structure": "a calculated one from the Alexandria database"}, "values": {"unscreened_plasma_energy_of_free_electrons_eV": 6.4, "least_unscreened_plasma_energy_over_polarisations_eV": 5.53, "polarisation_of_plasmon_and_onset": "along a", "lowest_plasmon_eV": 21.09, "interband_onset_eV": null, "reflectance_percent": {"450 nm": 65, "550 nm": 73, "633 nm": 77, "650 nm": 77}, "permittivity_at_633_nm": {"ε1": -21, "ε2": 18}, "interband_ε2": {"0.5 eV": 138, "0.75 eV": 85, "1 eV": 52, "1.25 eV": 37, "1.5 eV": 29, "2 eV": 17, "3 eV": 10, "5 eV": 5.8}, "plasmonic_quality_−ε1/ε2_at_633_nm": 1.1, "colour_CIELAB": {"L*": 88, "a*": 1, "b*": 7, "C*": 7}, "sunlight_absorbed_by_an_opaque_piece_percent": 23, "daylight_through_a_10_nm_film_percent": 24, "width_of_hyperbolic_range_eV": 0.0, "absorption_of_a_small_sphere_in_water_um2_per_um3": {"400 to 700 nm": 15, "700 to 1350 nm": 2.4}, "mean_interband_ε2_from_800_to_2500_nm": 63}, "ground_state": {"method": "r²SCAN", "program": "dft", "energy_above_hull_meV_per_atom": 59, "magnetic_order": "none"}, "notes_on_the_results": {"notes": ["The free electrons' plasma energy is 6.40 eV (7.4 along a, 5.5 along b and 6.2 along c). The plasmon is given for light polarised along a, where the crystal conducts best. That polarisation's ε₁ first rises through zero at 9.09 eV, but with an ε₂ of 2.3 that is too damped to count as a plasmon. With such a loss a zero counts only if its width is under a fifth of its energy, and this one's width is 6.75 eV. The lowest zero that is sharp, or has little loss, is the plasmon at 21.09 eV.", "For light polarised along a, the ε₂ of the transitions between bands is already over 1 at 0.3 eV, the lowest energy that is looked at, so no onset is given. A clear window, in which it stays under 1 just above the plasmon, is looked for only where the plasmon lies under 5 eV.", "At 633 nm, depending on the polarisation, it reflects 81% along a, 74% along b and 76% along c, a contrast of 7 points.", "The absorption of a small sphere of it in water has no strong, clear peak between 0.5 and 5 eV, but rises to 88 μm² per μm³ by 5 eV. The sphere's plasmon needs ε₁ near −3.5 and a small ε₂."]}, "run_times": {"this_property": ["r²SCAN single point with independent-particle optics (8 atoms, 8×8×8 k-mesh, 130 bands, k·p interpolation between the k-points): 87 s on 4 vCPUs (AMD EPYC)."]}}